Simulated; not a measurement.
{"formula": "BaNiPuSe3", "space_group": "Cmcm", "property": "plasma frequency and Fermi velocity", "method": {"name": "r²SCAN+rVV10", "program": "The DFT code and BoltzTraP2 26.3.1", "known_error": "In our tests on 28 metals, its plasma frequencies missed the measured ones by 13% in the median and were mostly too high, most of all in the magnets Fe and FeSn, at 1.7 and 2.6 times the measured."}, "notes": ["BoltzTraP2 interpolated the bands from 810 irreducible k-points. The sums over the Fermi surface are at 300 K, without spin–orbit coupling. The plasma frequency is Drude's, unscreened. All electrons are taken to have one mean free path λ, which isn't calculated. Correlations that make electrons heavier are left out.", "In reality an actinide's 5f bands are much changed by spin–orbit coupling and by correlation, which are left out, so these figures are only a rough guide wherever those bands reach the Fermi level.", "These are the figures of the magnetic order that is given, and can change much with that order.", "The remaining notes are on the crystal's structure and ground state.", "A partly filled 5f shell has several states in r²SCAN, and a calculation can end in one that is up to 0.1 eV per atom above the lowest, with another gap and another ranking of the magnetic orders. In our tests, r²SCAN's volumes for metals with moments on plutonium ran from 6% too small to 10% too large.", "The ground state's moments on plutonium are the spins alone, without the orbital moments that spin–orbit coupling brings. The real moments on plutonium, and their order, may be quite different, and in many such metals they vanish.", "DFT can miss strong correlation in the 5f bands of plutonium, so the real states at the Fermi level may be quite different.", "Without a U, r²SCAN+rVV10 can turn an insulating sulfide or selenide with moments into a metal, as r²SCAN did GaV₄S₈ in our tests, though most such metals had no gap in HSE06 either.", "r²SCAN+rVV10 can give a metal moments that are too large, or that the real one lacks, and can choose the wrong order."], "caution": "The crystal's structure or ground state is in some doubt; see the notes after the results.", "structure": {"cell": {"a": 4.109, "b": 13.998, "c": 10.552}, "sites": [["Ba", "4c", 0, 0.2576, 0.25], ["Ni", "4c", 0, 0.5303, 0.25], ["Pu", "4a", 0, 0, 0], ["Se", "4c", 0, 0.935, 0.25], ["Se", "8f", 0, 0.3642, 0.5684]], "relaxed_in": "r²SCAN+rVV10", "starting_structure": "a calculated one from the Alexandria database"}, "values": {"plasma_frequency_eV": 0.9, "rms_fermi_velocity_1e5_m_per_s": 1.16, "resistivity_times_mean_free_path_1e-16_ohm_m2": 83.4, "lowest_plasma_frequency_eV": 0.34, "highest_plasma_frequency_eV": 1.28, "resistivity_times_mean_free_path_along_best_axis_1e-16_ohm_m2": 42.4, "resistivity_times_mean_free_path_along_worst_axis_1e-16_ohm_m2": 585, "spin_polarisation_of_current_percent": 100}, "ground_state": {"method": "r²SCAN+rVV10", "program": "dft", "energy_above_hull_meV_per_atom": 17, "magnetic_order": "ferrimagnetic", "kind_of_order_is_decided_in_this_method": false}, "notes_on_the_results": {"notes": ["The plasma frequency is 1.28 eV along c, 0.81 along a and 0.34 along b, with a root mean square of 0.90.", "The resistivity times λ is 42.4 × 10⁻¹⁶ Ω m² along c, 93.7 along a and 585 along b, with a harmonic mean of 83.4.", "The mean plasma frequency is 0.90 eV for the majority spin and 0.00 eV for the minority spin, which add in squares. In these sums the two spins have 0.57 and 0.00 states per eV and atom. With one relaxation time, the current's spin polarisation is 100%, in favour of the majority spin.", "The remaining notes are on the crystal's structure and ground state.", "The magnetic order is undecided, since the lowest states are too close to rank with confidence."]}, "run_times": {"this_property": ["r²SCAN+rVV10 single point with band energies, 8 runs (12 atoms, 288 k-points, spin-polarised): from 2.4 min (bands at 320 k-points) to 6.1 min (bands at 339 k-points) on 16 vCPUs (Intel Xeon), summing to 36 min.", "BoltzTraP2, band interpolation and Boltzmann transport, 4 runs (12 atoms, 13 bands): from 4 s (66 irreducible k-points) to 7 s (810 irreducible k-points) on 4 vCPUs (Intel Xeon), summing to 21 s.", "Together these used 9.7 vCPU-hours."]}}